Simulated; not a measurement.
{"formula": "SrMg2Sn2", "space_group": "P2_1/m", "property": "Mössbauer parameters", "of": {"nucleus": "119Sn"}, "method": {"name": "r²SCAN", "program": "dft", "known_error": "In our tests its isomer shifts missed 27 measured ones by 0.12 mm/s on average, and its splittings were typically a quarter off, and too large for tin(II)."}, "notes": ["The parameters are for atoms at rest. Velocities are for the γ ray of 23.87 keV. The splitting has the sign of eQVzz, for the excited level's tabulated quadrupole moment Q of −132 mb (Stone, IAEA, INDC(NDS)-0833, 2021). A site's number counts its element's sites in the structure's order.", "The isomer shift is against CaSnO₃ or SnO₂, from the density at the nucleus by a straight line that is fitted to the measured shifts of 27 sites. How well it ranks similar crystals hasn't been tested.", "Spin–orbit coupling is left out, which can move the gradients at and beside Sn. In our tests it moved some heavy elements' by next to nothing, and Bi's in Bi₂Se₃ by over half."], "caution": "The crystal's structure or ground state is in some doubt; see the notes after the results.", "values": {"sites": {"Sn1": {"isomer_shift_mm_per_s": 1.76, "quadrupole_splitting_mm_per_s": -0.1, "Vzz_1e21_V_per_m2": 1.25, "asymmetry": 0.18, "Vzz_axis": "towards a neighbouring Mg"}, "Sn2": {"isomer_shift_mm_per_s": 2.2, "quadrupole_splitting_mm_per_s": 1.78, "Vzz_1e21_V_per_m2": -21.3, "asymmetry": 0.2, "Vzz_axis": "at 51° to its shortest bond (to Mg)"}}, "mean_isomer_shift_mm_per_s": 1.98}, "structure": {"cell": {"a": 4.794, "b": 4.795, "c": 12.182, "beta": 91.4}, "sites": [["Sr", "2e", 0.2305, 0.25, 0.2513], ["Mg", "2e", 0.2853, 0.25, 0.8639], ["Mg", "2e", 0.7488, 0.25, 0.5], ["Sn", "2e", 0.2573, 0.25, 0.6379], ["Sn", "2e", 0.7869, 0.25, 1.0001]], "relaxed_in": "r²SCAN", "starting_structure": "a guess, made by putting other elements into another crystal's structure, and relaxing or resizing it with learned potentials"}, "ground_state": {"method": "r²SCAN", "program": "dft", "energy_above_hull_meV_per_atom": 12, "magnetic_order": "none"}, "notes_on_the_results": {"notes": ["By Löwdin's projections, Sn1's valence shell holds 1.54 s and 4.12 p electrons, of which the p orbital along the axis of Vzz holds 1.38 electrons, and the two across it 1.37 each on average; Sn2's valence shell holds 1.60 s and 3.31 p electrons, of which the p orbital along the axis of Vzz holds 1.37 electrons, and the two across it 0.97 each on average. These counts move charge from anions to cations, so they compare only between sites with like neighbours, and to about 0.03 electron. In our tests such counts followed large changes of a gradient, but not always those of about 10%. In a few test crystals an s electron was worth about +3.6 mm/s of shift, and a p electron −0.4.", "The remaining notes are on the crystal's structure and ground state.", "The crystal lies 12 meV per atom above another structure of this formula, one from OQMD in space group I4/mmm."]}, "run_times": {"this_property": ["r²SCAN single point with electric field gradients, 2 runs (10 atoms): 15 s (672 k-points) and 24 s (1,430 k-points) on 16 vCPUs (Intel Xeon).", "r²SCAN single point (10 atoms, 324 k-points): 12 s on 16 vCPUs (Intel Xeon).", "Together these used 14 vCPU-minutes."]}}